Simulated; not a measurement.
{"material": "P-6m2 MoP(10-11) on R3m NiS(11-20)", "family": "joints between two conductors", "design": {"substrate": "NiS", "film": "MoP", "fit": 1}, "method": "One abrupt interface between two stoichiometric slabs in vacuum, at 0 K, with the film strained to the substrate. Indices are on the axes of each space group's standard setting. Each crystal was relaxed beforehand in r²SCAN+rVV10 in VASP. The learned potential PET-MAD ranked its faces and endings, and with D3 chose the arrangement, and but for magnetic metals and some other magnets set the film's thinning and inner displacements and each slab's far face, which DFT holds as they are. r²SCAN+rVV10 in our DFT code (PAW, 480 eV, dipole correction) relaxed up to 6 Å on each side of the interface, and the same atoms of each slab alone, for up to three pairs of endings. The values are those of the pair whose joined cell has the lowest energy in that DFT, once their unlike far faces are allowed for. The joined cells have the same atoms, and what one far face costs more than another is taken from single points of the same method, on slabs as wide as one repeat of the ending, which have those far faces, as the potential relaxed them, under the same top.", "check_against_measurements": {"summary": "The works were compared with published values for 30 pairs. The 6 pairs of solid elements, whose values rest on estimated surface energies, were 0.27 J/m² off (root mean square), but the 24 of a metal on a carbide, nitride or boride, mostly measured as liquid drops and then raised by 28% (the median by which the solid metals' calculated surface energies exceed their liquids' measured surface tensions), were 1.3 J/m² too high on average, and their differences hardly beat predicting none (1.15 against 1.26 J/m²). The work functions of 41 faces, nearly all of elements, were 0.31 eV off, and 0.11 eV too low on average. Works between other compounds, and the distance, are unchecked. About a fifth of the library was added after this comparison: most of its magnets, ordered alloys and semimetals, every crystal of over 24 atoms, and those with Pr, Nd or a noble gas.", "properties": {"work of separation": {"bar": "missed, with an error in a change of 1.18 J/m², against a bar of 0.45 and 1.44 for predicting no change", "least_change_taken_as_resolved": "1.45 J/m²"}, "contact potential": {"bar": "missed, with an error in a change of 0.41 eV, against a bar of 0.30 and 0.82 for predicting no change", "least_change_taken_as_resolved": "0.45 eV"}}}, "warnings": ["Nothing tests how far the two crystals would react in time, or whether this interface could be grown. Other faces, endings or oxygen contents can give very different values."], "caution": "Some of these results are doubtful; see the notes after them.", "substrate": {"formula": "NiS", "space_group": "R3m", "lattice_lengths_A": [9.471, 9.471, 3.118], "face": "(11-20)", "cells_in_the_ending": 1, "outer_planes_before_relaxing": "S, Ni at 0.3 Å, NiS at 1.6 Å, Ni at 2.8 Å", "on_the_relaxed_bare_face": "each element's outermost atom lies at a depth of 0.0 Å for S and 0.6 Å for Ni", "bare_work_function_eV": 5.53}, "film": {"formula": "MoP", "space_group": "P-6m2", "lattice_lengths_A": [3.229, 3.229, 3.18], "face": "(10-11)", "cells_in_the_ending": 1, "outer_planes_before_relaxing": "Mo, P at 0.4 Å, Mo at 2.1 Å, P at 2.5 Å", "on_the_relaxed_bare_face": "each element's outermost atom lies at a depth of 0.0 Å for Mo and 0.1 Å for P", "note": "The lattice lengths are the unstrained crystal's, and the bare levels the strained film's.", "bare_work_function_eV": 4.23}, "fit": "6 cells of MoP(10-11) on 5 of NiS(11-20), in 85.2 Å² and 162 atoms; the film is strained by +3.6% and +0.3% in the plane and −0.8% along its normal", "values": {"work_of_separation_J_per_m2": 2.47, "shortest_distance_across_A": 2.27, "contact_potential_eV": -1.3}, "standard_errors": {}, "definitions": {"work_of_separation_J_per_m2": "The energy to part the interface into two relaxed slabs, with the film still strained.", "shortest_distance_across_A": "The shortest distance between an atom of the substrate and one of the film.", "contact_potential_eV": "The film's work function less the substrate's, on the bare faces that join."}, "search": ["the learned potential PET-MAD, with D3's dispersion, relaxed 48 placings of 3 pairs of endings, and has a work of separation of 2.53 J/m² for this one", "NiS ends, before relaxing and in one cell of its face, in S, Ni at 0.3 Å, NiS at 1.6 Å, Ni at 2.8 Å", "MoP ends, before relaxing and in one cell of its face, in Mo, P at 0.4 Å, Mo at 2.1 Å, P at 2.5 Å"], "other_endings": ["in the same DFT with NiS ending in Ni, S at 0.3 Å, S at 1.9 Å, Ni at 2.2 Å, which ranks 0.11 J/m² behind: contact potential −1.42 eV and work of separation 2.55 J/m², with a bare work function of 5.66 eV for NiS and P–Ni nearest across (its joined cell's furthest atom, of S, moved 2.65 Å; less sure, for a rearranged joined cell and a rearranged bare slab)", "in the same DFT with NiS ending in NiS, Ni at 1.2 Å, S at 1.6 Å, which ranks 0.14 J/m² behind: contact potential −1.14 eV and work of separation 2.31 J/m², with a bare work function of 5.38 eV for NiS and P–Ni nearest across (its joined cell's furthest atom, of S, moved 0.47 Å)"], "bonding": "shortest distance across 2.27 Å (P–Ni, the film's atom first); contacts within 1.17 times their covalent radii and 0.7 Å of both atoms' shortest: P–Ni 4.7 per nm² at 2.27–2.57 Å, Mo–S 9.4 per nm² at 2.31–2.61 Å, Mo–Ni 9.4 per nm² at 2.63–2.91 Å", "structure": {"cell_A": [[-7.274, 5.468, 0.0], [-8.314, -5.468, 0.0], [0.0, 0.0, 38.4]], "symbols": "S Ni Ni S Ni S S Ni Ni S Ni S S Ni Ni S Ni S S Ni Ni S Ni S S Ni Ni S Ni S S Ni Ni S Ni S S Ni Ni S Ni S S Ni Ni S Ni S S Ni Ni S Ni S S Ni Ni S Ni S S Ni Ni S Ni S S Ni Ni S Ni S S Ni Ni S Ni S S Ni Ni S Ni S S Ni Ni S Ni S P Mo P Mo P Mo P Mo P Mo P Mo P Mo P Mo P Mo P Mo P Mo P Mo P Mo P Mo P Mo P Mo P Mo P Mo P Mo P Mo P Mo P Mo P Mo P Mo P Mo P Mo P Mo P Mo P Mo P Mo P Mo P Mo P Mo P Mo P Mo P Mo", "substrate_atoms": 90, "positions_from_the_learned_potential_A": [[-11.36, 0.68, 6.51], [-3.6, -0.76, 7.14], [-12.59, 1.38, 8.26], [-5.18, -1.93, 8.06], [-3.11, -0.67, 9.61], [-11.01, 0.95, 9.83], [-5.79, -1.81, 11.41], [-11.43, 2.01, 11.76], [-4.16, -1.29, 13.0], [-9.95, 0.89, 13.0], [-11.43, 2.01, 14.25], [-5.8, -1.81, 14.58], [-11.11, 0.72, 16.02], [-2.98, -0.79, 16.55], [-12.37, 1.45, 17.65], [-4.71, -1.85, 17.42], [-3.55, -1.11, 19.1], [-10.77, 1.15, 19.13], [-8.24, 0.68, 6.51], [-7.76, 4.71, 7.14], [-9.47, 1.38, 8.26], [-9.33, 3.53, 8.06], [-7.27, 4.8, 9.61], [-7.89, 0.95, 9.83], [-9.95, 3.65, 11.41], [-8.32, 2.01, 11.76], [-8.32, 4.17, 13.0], [-6.83, 0.89, 13.0], [-8.32, 2.01, 14.25], [-9.91, 3.6, 14.63], [-7.79, 1.08, 16.22], [-7.15, 4.85, 16.47], [-8.95, 1.5, 18.0], [-8.98, 3.63, 18.27], [-7.16, 4.49, 19.08], [-7.27, 1.05, 19.49], [-5.13, 0.68, 6.51], [-12.96, -0.76, 7.14], [-6.36, 1.38, 8.26], [-6.22, 3.53, 8.06], [-12.46, -0.67, 9.61], [-4.78, 0.95, 9.83], [-6.83, 3.65, 11.41], [-5.2, 2.01, 11.76], [-13.51, -1.29, 13.0], [-3.71, 0.89, 13.0], [-5.2, 2.01, 14.25], [-6.81, 3.69, 14.6], [-4.72, 0.82, 16.07], [-12.7, -0.66, 16.36], [-6.04, 1.42, 17.66], [-5.71, 3.65, 17.73], [-13.1, -1.37, 19.73], [-4.47, 0.8, 19.16], [-2.01, 0.68, 6.51], [-9.84, -0.76, 7.14], [-3.24, 1.38, 8.26], [-11.41, -1.93, 8.06], [-9.34, -0.67, 9.61], [-1.66, 0.95, 9.83], [-12.02, -1.81, 11.41], [-10.4, -3.45, 11.76], [-10.4, -1.29, 13.0], [-8.91, -4.57, 13.0], [-10.4, -3.45, 14.25], [-12.02, -1.87, 14.65], [-1.65, 0.87, 16.13], [-9.29, -0.47, 16.41], [-3.01, 1.43, 17.73], [-11.22, -2.16, 18.89], [-9.64, -0.7, 19.0], [-9.15, -4.65, 19.59], [-14.48, 0.68, 6.51], [-6.72, -0.76, 7.14], [-8.43, -4.09, 8.26], [-8.3, -1.93, 8.06], [-6.23, -0.67, 9.61], [-14.13, 0.95, 9.83], [-8.91, -1.81, 11.41], [-7.28, -3.45, 11.76], [-7.28, -1.29, 13.0], [-13.06, 0.89, 13.0], [-7.28, -3.45, 14.25], [-8.91, -1.76, 14.6], [-6.87, -4.37, 16.29], [-6.34, -0.68, 16.53], [-8.55, -3.92, 17.59], [-8.18, -1.76, 17.74], [-6.71, -1.13, 19.3], [-6.26, -3.28, 19.47], [-10.29, -2.88, 31.89], [-0.69, 0.46, 31.39], [-2.41, 0.08, 29.79], [-10.32, -2.9, 29.42], [-3.71, 2.17, 27.71], [-2.42, 0.08, 27.35], [-9.67, -3.97, 25.64], [-3.71, 2.14, 25.28], [-1.76, -0.97, 23.52], [-9.66, -3.97, 23.23], [-3.08, 1.14, 21.52], [-5.46, 1.69, 21.17], [-13.92, -0.14, 31.89], [-4.33, 3.2, 31.39], [-6.05, 2.82, 29.79], [-13.95, -0.16, 29.42], [-7.34, 4.91, 27.71], [-6.06, 2.81, 27.35], [-13.31, -1.22, 25.61], [-7.35, 4.88, 25.27], [-5.41, 1.73, 23.56], [-13.31, -1.28, 23.16], [-6.65, 3.8, 21.25], [-1.75, -0.9, 21.09], [-7.52, -1.05, 31.89], [-6.23, -3.18, 31.39], [-7.95, -3.56, 29.79], [-7.54, -1.08, 29.42], [-9.25, -1.47, 27.71], [-7.96, -3.57, 27.35], [-6.89, -2.15, 25.64], [-9.25, -1.5, 25.3], [-7.31, -4.64, 23.55], [-6.89, -2.17, 23.23], [-8.6, -2.51, 21.51], [-10.93, -1.92, 21.21], [-11.15, 1.68, 31.89], [-9.87, -0.45, 31.39], [-11.59, -0.83, 29.79], [-11.18, 1.66, 29.42], [-12.89, 1.26, 27.71], [-11.6, -0.83, 27.35], [-10.54, 0.6, 25.62], [-12.88, 1.23, 25.27], [-10.96, -1.89, 23.62], [-10.53, 0.56, 23.18], [-12.24, 0.11, 21.39], [-7.35, -4.62, 21.14], [-4.75, 0.77, 31.89], [-3.46, -1.36, 31.39], [-5.18, -1.74, 29.79], [-4.77, 0.75, 29.42], [-6.48, 0.35, 27.71], [-5.19, -1.74, 27.35], [-4.12, -0.33, 25.62], [-6.47, 0.33, 25.29], [-4.54, -2.83, 23.52], [-4.12, -0.36, 23.19], [-5.84, -0.81, 21.46], [-8.21, -0.09, 21.28], [-8.38, 3.5, 31.89], [-7.1, 1.37, 31.39], [-8.82, 1.0, 29.79], [-8.41, 3.48, 29.42], [-10.12, 3.08, 27.71], [-8.83, 0.99, 27.35], [-7.76, 2.43, 25.62], [-10.11, 3.06, 25.26], [-8.18, -0.05, 23.63], [-7.74, 2.41, 23.19], [-9.44, 2.04, 21.48], [-4.51, -2.91, 21.09]], "relaxed_positions_A": [[-11.36, 0.68, 6.51], [-3.6, -0.76, 7.14], [-12.59, 1.38, 8.26], [-5.18, -1.93, 8.06], [-3.11, -0.67, 9.61], [-11.01, 0.95, 9.83], [-5.79, -1.81, 11.41], [-11.43, 2.01, 11.76], [-4.16, -1.29, 13.0], [-9.95, 0.89, 13.0], [-11.43, 2.01, 14.25], [-5.8, -1.83, 14.59], [-11.07, 0.82, 16.08], [-3.06, -0.76, 16.49], [-12.47, 1.46, 17.68], [-4.72, -1.84, 17.46], [-3.41, -1.0, 19.06], [-10.88, 1.15, 19.17], [-8.24, 0.68, 6.51], [-7.76, 4.71, 7.14], [-9.47, 1.38, 8.26], [-9.33, 3.53, 8.06], [-7.27, 4.8, 9.61], [-7.89, 0.95, 9.83], [-9.95, 3.65, 11.41], [-8.32, 2.01, 11.76], [-8.32, 4.17, 13.0], [-6.83, 0.89, 13.0], [-8.32, 2.01, 14.25], [-9.91, 3.63, 14.6], [-7.84, 1.01, 16.15], [-7.26, 4.74, 16.61], [-9.32, 1.47, 17.69], [-8.96, 3.6, 18.05], [-7.14, 4.22, 19.17], [-7.7, 0.84, 19.17], [-5.13, 0.68, 6.51], [-12.96, -0.76, 7.14], [-6.36, 1.38, 8.26], [-6.22, 3.53, 8.06], [-12.46, -0.67, 9.61], [-4.78, 0.95, 9.83], [-6.83, 3.65, 11.41], [-5.2, 2.01, 11.76], [-13.51, -1.29, 13.0], [-3.71, 0.89, 13.0], [-5.2, 2.01, 14.25], [-6.82, 3.68, 14.62], [-4.78, 0.79, 16.09], [-12.59, -0.67, 16.43], [-6.1, 1.37, 17.71], [-5.65, 3.6, 17.71], [-13.0, -1.3, 19.66], [-4.55, 0.81, 19.24], [-2.01, 0.68, 6.51], [-9.84, -0.76, 7.14], [-3.24, 1.38, 8.26], [-11.41, -1.93, 8.06], [-9.34, -0.67, 9.61], [-1.66, 0.95, 9.83], [-12.02, -1.81, 11.41], [-10.4, -3.45, 11.76], [-10.4, -1.29, 13.0], [-8.91, -4.57, 13.0], [-10.4, -3.45, 14.25], [-12.02, -1.86, 14.67], [-1.74, 0.91, 16.13], [-9.36, -0.58, 16.34], [-3.08, 1.4, 17.78], [-11.13, -2.19, 18.93], [-9.54, -0.66, 18.96], [-8.96, -4.77, 19.59], [-14.48, 0.68, 6.51], [-6.72, -0.76, 7.14], [-8.43, -4.09, 8.26], [-8.3, -1.93, 8.06], [-6.23, -0.67, 9.61], [-14.13, 0.95, 9.83], [-8.91, -1.81, 11.41], [-7.28, -3.45, 11.76], [-7.28, -1.29, 13.0], [-13.06, 0.89, 13.0], [-7.28, -3.45, 14.25], [-8.91, -1.79, 14.56], [-6.92, -4.47, 16.32], [-6.36, -0.73, 16.53], [-8.61, -3.95, 17.58], [-8.2, -1.85, 17.63], [-6.9, -1.18, 19.23], [-6.23, -3.22, 19.55], [-10.22, -2.75, 31.95], [-0.62, 0.58, 31.45], [-2.34, 0.21, 29.85], [-10.25, -2.77, 29.48], [-3.64, 2.3, 27.77], [-2.35, 0.2, 27.41], [-9.59, -3.86, 25.7], [-3.63, 2.24, 25.34], [-1.67, -0.91, 23.59], [-9.57, -3.89, 23.28], [-2.97, 1.19, 21.6], [-5.29, 1.81, 21.25], [-13.86, -0.02, 31.95], [-4.26, 3.32, 31.45], [-5.98, 2.94, 29.85], [-13.89, -0.04, 29.48], [-7.28, 5.03, 27.77], [-5.99, 2.94, 27.41], [-13.23, -1.12, 25.67], [-7.27, 4.97, 25.34], [-5.3, 1.79, 23.64], [-13.22, -1.2, 23.23], [-6.57, 3.84, 21.34], [-1.65, -0.82, 21.16], [-7.45, -0.93, 31.95], [-6.17, -3.06, 31.45], [-7.88, -3.44, 29.85], [-7.48, -0.95, 29.48], [-9.18, -1.35, 27.77], [-7.9, -3.44, 27.41], [-6.81, -2.04, 25.69], [-9.17, -1.4, 25.35], [-7.22, -4.56, 23.64], [-6.81, -2.09, 23.27], [-8.52, -2.44, 21.53], [-10.85, -1.85, 21.23], [-11.09, 1.81, 31.95], [-9.8, -0.33, 31.45], [-11.52, -0.7, 29.85], [-11.11, 1.78, 29.48], [-12.82, 1.39, 27.77], [-11.53, -0.71, 27.41], [-10.45, 0.7, 25.67], [-12.8, 1.33, 25.33], [-10.87, -1.82, 23.67], [-10.45, 0.65, 23.23], [-12.18, 0.16, 21.45], [-7.26, -4.58, 21.22], [-4.68, 0.89, 31.95], [-3.4, -1.24, 31.45], [-5.11, -1.62, 29.85], [-4.71, 0.87, 29.48], [-6.41, 0.47, 27.77], [-5.13, -1.62, 27.41], [-4.04, -0.23, 25.67], [-6.39, 0.43, 25.35], [-4.45, -2.75, 23.58], [-4.04, -0.29, 23.24], [-5.75, -0.69, 21.49], [-8.09, -0.02, 21.27], [-8.31, 3.63, 31.95], [-7.03, 1.5, 31.45], [-8.75, 1.12, 29.85], [-8.34, 3.61, 29.48], [-10.05, 3.21, 27.77], [-8.76, 1.11, 27.41], [-7.69, 2.53, 25.67], [-10.03, 3.15, 25.33], [-8.08, 0.02, 23.67], [-7.66, 2.48, 23.23], [-9.34, 2.1, 21.53], [-4.41, -2.78, 21.12]], "largest_force_eV_per_A": 0.064}, "notes_on_the_results": {"warnings": ["The joined cell has rearranged, moving an atom of S in NiS by 1.5 Å, and another search could end elsewhere.", "The crystals have begun to react or mix, and the values include that. These atoms have lost at least half of their shortest bonds to their own crystal, and are bonded to the other: 1 Ni of NiS (from S to P) and 2 S of NiS (from Ni to Mo).", "The comparison with measurements ranked the pairs of endings by their works of separation less the learned potential's costs of cutting their faces, and wasn't repeated with this ranking."]}, "run_times": ["structure search with the learned potential PET-MAD and D3 (162 atoms): 487 s on 16 vCPUs (AMD EPYC).", "r²SCAN+rVV10 relaxation of a slab in our DFT code, 7 runs (72 to 162 atoms): 59 to 569 s each on 16 vCPUs (AMD EPYC, Intel Xeon).", "r²SCAN+rVV10 single point of a slab in our DFT code, 7 runs (72 to 162 atoms): 60 to 479 s each on 16 vCPUs (AMD EPYC, Intel Xeon).", "r²SCAN+rVV10 single points of two or three slabs that differ in their far faces, for the ranking, in our DFT code, 2 runs (18 to 24 atoms): 62 to 122 s each on 16 vCPUs (Intel Xeon)."]}